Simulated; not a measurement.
{"formula": "KCuCl3", "space_group": "P2_1/c", "property": "refractive index and optical absorption", "method": {"name": "r²SCAN by independent particles, moved to HSE06's gap, without excitons, local fields, phonons or spin–orbit coupling", "program": "dft", "known_error": "We have no test on magnets, and in our tests on 54 other crystals with direct gaps over 1.2 eV, it missed the refractive index measured below the gap by 3% on average."}, "notes": ["The onsets share the error of HSE06's gap. In our tests on 44 magnetic insulators of 3d metals, HSE06 missed the measured gap, mostly an edge of absorption, by 0.7 eV on average, and was usually too wide.", "Coordinates of k are in the reciprocal axes of the conventional cell.", "The remaining notes are on the crystal's structure and ground state.", "r²SCAN can choose the wrong magnetic order, or give one to a crystal that really has none."], "caution": "Some of these results are doubtful; see the notes after them.", "structure": {"cell": {"a": 4.058, "b": 13.79, "c": 8.744, "beta": 97.35}, "sites": [["K", "4e", 0.2186, 0.1698, 0.4426], ["Cu", "4e", 0.2421, 0.5496, 0.6575], ["Cl", "4e", 0.1776, 0.0983, 0.0336], ["Cl", "4e", 0.2739, 0.6989, 0.7629], ["Cl", "4e", 0.3227, 0.5085, 0.1784]], "relaxed_in": "r²SCAN", "starting_structure": "a measured one from the Crystallography Open Database"}, "values": {"refractive_index_at_long_wavelengths": 1.79, "electronic_permittivity": 3.21, "refractive_index_at_589_nm": 1.86, "refractive_index_at_589_nm_by_polarisation": {"at 39° from a": 1.67, "along b": 1.88, "at 46° from c": 2.0}, "birefringence_at_long_wavelengths": 0.251, "birefringence_at_589_nm": 0.329, "abbe_number": 12, "onset_of_direct_absorption_at_1_per_μm_eV": 2.99, "onset_above_band_gap_eV": 0.01, "onset_of_direct_absorption_at_10_per_μm_eV": 3.04, "direct_absorption_at_589_nm_per_μm": 0, "efficiency_of_an_ideal_solar_cell_0.5_μm_thick_by_direct_absorption_percent": 3.9}, "measured": ["Measured: refractive index 1.653 (at 589 nm, least principal value).", "Measured: refractive index 1.67 (at 589 nm, least principal value, grain immersion in white light).", "Measured: refractive index 1.9 (at 589 nm, greatest principal value)."], "ground_state": {"method": "r²SCAN", "program": "dft", "energy_above_hull_meV_per_atom": 0, "magnetic_order": "antiferromagnetic"}, "notes_on_the_results": {"notes": ["Every transition is moved up by 1.67 eV, which makes the least direct gap 2.99 eV, as in HSE06. That is also its band gap, to within 0.02 eV.", "The transition across r²SCAN's least direct gap, at the zone-boundary point k = (0, 0, 0.5), is forbidden or nearly so: its Kane energy 2|p|²/m is under 0.01 eV. No transition at that point up to 3.0 eV higher has a mean Kane energy of 1 eV. But absorption is strong just above that gap, so the transition across the least direct gap doesn't describe the edge.", "Some polarisation reaches 1 per μm at 2.99 eV, and at 3.15 eV all of them do, a spread of 0.17 eV. The first polarisation lies at 43° from c and the last at 40° from a, 86° apart.", "Up to 10 eV, the mean ε₂, smoothed, has 5 peaks, of which the lowest in energy and the most prominent are 1.2 at 3.1 eV, 2.0 at 4.0 eV, 3.4 at 4.9 eV and 1.1 at 6.2 eV.", "Sunlight (AM1.5G) offers 2.0 mA/cm² above the band gap of 2.97 eV, of which a film 500 nm thick on a mirror, with no reflection at its front, absorbs 1.6. With only the radiative loss of a perfect absorber with that gap, a film's efficiency would be 3.9%. That is as uncertain as the absorption near the edge.", "The shift exceeds the gap that it corrects, so the strength of the absorption near the edge is uncertain. Where that absorption is strong, the index is uncertain too, even at long wavelengths. In a magnet one shift for all transitions is crude, and those within an ion's own shell, which colour many such crystals, are missing.", "The remaining notes are on the crystal's structure and ground state.", "Only estimates put some other structures of this formula higher, so one may still be lower. They rest partly on stored DFT results in the DFT code's r²SCAN+rVV10, shifted by a fit to the scale of the DFT code's r²SCAN, and partly on structures that a learned potential relaxed, and DFT didn't.", "Without a U, the gap in r²SCAN of a compound with moments on an open d shell can be several times too narrow."]}, "run_times": {"this_property": ["HSE06 single point with band energies (20 atoms, 20 k-points, bands at 7 k-points, spin-polarised): 91 s on 32 vCPUs (AMD EPYC).", "r²SCAN single point with independent-particle optics, 2 runs (20 atoms, 84 k-points, spin-polarised): 96 s (1 k-point for the optics, 30 empty bands) and 17 min (89 empty bands) on 16 vCPUs (AMD EPYC).", "Together these used 5.9 vCPU-hours."]}}